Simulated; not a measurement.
{"formula": "ZrNiPdAl5", "space_group": "I4mm", "property": "relaxed structure and formation energy", "method": {"name": "r²SCAN", "program": "dft", "known_error": "On alloys and other crystals with few anions or none in our tests, it missed measured formation enthalpies by 0.05 eV per atom and volumes by 1.5% on average. Its competing phases and elements may have used any of our builds. Put on one zero, their energies agreed within 0.13 meV per atom in nine of ten, but about one magnetic run in fifty ended in another state."}, "notes": ["A learned potential took the relaxation's first steps, and DFT finished it. No distortion of lower symmetry was looked for, except any that an order of spins or orbitals brings, so the crystal may be unstable against one.", "The hull is built from a list of measured and predicted phases of these elements, in the same method. Most of those were relaxed by a learned potential and then loosely by DFT, which in a few left the potential's cell as it was.", "In our tests the cohesive energies of 22 transition metals missed by 0.4 eV per atom on average, and a compound carries its elements' errors in proportion.", "The states at the Fermi level are averaged over about 0.1 eV.", "A label such as Al1 counts that element's sites, in the structure's order.", "Our list of phases has no other structure of this formula, so none was compared."], "values": {"formation_energy_eV_per_atom": -0.663, "energy_above_hull_meV_per_atom": 16, "cohesive_energy_eV_per_atom": 4.71, "band_gap_eV": 0.0, "states_at_fermi_level_per_eV_per_atom": 0.22, "unenhanced_sommerfeld_coefficient_mJ_per_K2_per_mol_of_atoms": 0.52, "density_g_per_cm3": 5.36, "volume_Å3_per_atom": 15.15, "magnetic_order": "none", "dimensions_of_bonding": 3, "is_polar": true, "nearest_neighbours_Å": {"Ni–Al": 2.44, "Pd–Al": 2.49, "Zr–Al": 2.86}, "neighbours": {"Zr": "12 Al (4 at 2.86, 4 at 2.92 and 4 at 2.94 Å) [cuboctahedron]", "Ni": "8 Al (4 at 2.44 and 4 at 2.71 Å) and 4 Pd at 2.89 Å [distorted cuboctahedron]", "Pd": "8 Al (4 at 2.49 and 4 at 2.65 Å) and 4 Ni at 2.89 Å [distorted cuboctahedron]", "Al1": "4 Zr at 2.86 Å and 8 Al (4 at 2.91 and 4 at 2.95 Å) [cuboctahedron]", "Al2": "2 Ni at 2.44 Å, 2 Pd at 2.65 Å, 6 Al (4 at 2.86 and 2 at 2.95 Å) and 2 Zr at 2.92 Å", "Al3": "2 Pd at 2.49 Å, 2 Ni at 2.71 Å, 6 Al (4 at 2.86 and 2 at 2.91 Å) and 2 Zr at 2.94 Å"}, "shortest_distances_of_other_pairs_Å": {"Zr–Ni": 3.47, "Zr–Pd": 3.57}, "lowest_mixture_of_other_formulas": [{"formula": "ZrAl2", "space_group": "P6_3/mmc", "share_of_atoms": 0.375, "formation_energy_eV_per_atom": -0.607, "structure_is_from": "the Materials Project"}, {"formula": "Ni2Al3", "space_group": "P-3m1", "share_of_atoms": 0.312, "formation_energy_eV_per_atom": -0.64, "structure_is_from": "the Materials Project"}, {"formula": "Pd2Al3", "space_group": "P-3m1", "share_of_atoms": 0.312, "formation_energy_eV_per_atom": -0.804, "structure_is_from": "the Materials Project"}], "energy_above_that_mixture_meV_per_atom": 16}, "structure": {"cell": {"a": 4.051, "c": 14.771}, "sites": [["Zr", "2a", 0, 0, 0], ["Ni", "2a", 0, 0, 0.2347], ["Pd", "2a", 0, 0, 0.7585], ["Al", "2a", 0, 0, 0.4973], ["Al", "4b", 0, 0.5, 0.1424], ["Al", "4b", 0, 0.5, 0.3561]], "relaxed_in": "r²SCAN", "before_relaxation": {"source": "a calculated one from the Open Quantum Materials Database", "space_group": "I4mm", "cell": {"a": 4.067, "c": 14.892}, "sites": [["Zr", "2a", 0, 0, 0], ["Ni", "2a", 0, 0, 0.2359], ["Pd", "2a", 0, 0, 0.7583], ["Al", "2a", 0, 0, 0.4979], ["Al", "4b", 0, 0.5, 0.1419], ["Al", "4b", 0, 0.5, 0.3569]]}}, "notes_on_the_results": {"notes": ["The formation energy is relative to ω-Zr (lower in r²SCAN than its usual form), ferromagnetic fcc Ni, fcc Pd (ferromagnetic in r²SCAN, unlike the real metal; the moments lower that metal by about 10 meV per Pd atom) and fcc Al.", "No lower state came from starting with parallel or opposed spins."]}, "run_times": {"relaxation_and_ground_state": ["The learned potential PET-OMat, first guess at the structure, which DFT may not use (8 atoms): 9 s on 4 vCPUs (AMD EPYC).", "r²SCAN single point, 7 runs: from 6 s (8 atoms, 288 k-points, light settings) to 24 s (16 atoms, 144 k-points, spin-polarised, light settings) on 4 vCPUs (AMD EPYC), summing to 88 s.", "r²SCAN single point, 2 runs (16 atoms, 144 k-points, spin-polarised, light settings): 12 to 18 s each on 16 vCPUs (AMD EPYC).", "r²SCAN relaxation (8 atoms, 400 k-points, 5 steps): 14 s on 4 vCPUs (AMD EPYC).", "r²SCAN single point with band energies (8 atoms, 400 k-points, bands at 172 k-points): 15 s on 4 vCPUs (AMD EPYC).", "Together these used 16 vCPU-minutes."]}}